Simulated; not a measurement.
{"formula": "Cu3(PO4)2", "space_group": "P-1", "property": "phonon spectrum", "method": {"name": "harmonic phonons by finite displacements in r²SCAN", "program": "The DFT code for the forces and phonopy 4.13 for the interpolation, with our own scripts for the force constants and sums", "known_error": "In our tests of r²SCAN on magnetic insulators, mostly with a U, the highest optical frequency at Γ, without any longitudinal shift, was typically 1% from the measured one and at worst 35% (17 crystals), and the entropy, which lacks the spins' part, up to 22% too low (4)."}, "notes": ["The force constants are from frozen waves at 8 distinct wavevectors, on a superlattice that is at least 9 Å across.", "The LO–TO splitting is from Born charges and ε∞ found by perturbation theory with PBEsol+U, on the crystal as relaxed in PBEsol+U, with a U of 7 eV on Cu, so the longitudinal modes and the highest frequency are less sure than the rest.", "The optical frequencies at Γ are without the shift of the longitudinal modes.", "On a superlattice under 10 Å across the displacements may be off by 5% or more, since it has few of the long waves on which they rest.", "The sums over the modes are given whether or not the crystal survives to each temperature, and leave out anharmonicity, thermal expansion and the spins' part.", "An instability between the calculated wavevectors could be missed, as could a weak one to a uniform strain.", "The Debye temperature is that of a Debye spectrum with the same mean frequency, and can lie far from the usual one, which rests on the sound waves.", "The dispersion's lines are in the reciprocal axes of the conventional cell, and run from Γ up to the wave that doubles the primitive cell. A point with * is interpolated, which is least sure for the lowest branches, and can make a real mode imaginary. At ζ = 0 the longitudinal modes have their shift for that direction. On a superlattice under 10 Å across, a low mode with * can be off by half or more, as one was in our test of HfVGe.", "Wavevectors q are in the reciprocal axes of the conventional cell.", "The remaining notes are on the crystal's structure and ground state.", "r²SCAN can choose the wrong magnetic order, or give one to a crystal that really has none."], "caution": "The crystal's structure or ground state is in some doubt; see the notes after the results.", "structure": {"cell": {"a": 4.843, "b": 5.359, "c": 6.175, "alpha": 72.95, "beta": 87.23, "gamma": 68.59}, "sites": [["Cu", "1a", 0, 0, 0], ["Cu", "2i", 0.273, 0.2192, 0.3182], ["P", "2i", 0.3589, 0.3445, 0.7802], ["O", "2i", 0.154, 0.6397, 0.6573], ["O", "2i", 0.2276, 0.2242, 0.0064], ["O", "2i", 0.332, 0.6607, 0.168], ["O", "2i", 0.3757, 0.1413, 0.6378]], "relaxed_in": "r²SCAN", "starting_structure": "a calculated one from the Materials Project"}, "values": {"has_imaginary_modes": false, "highest_frequency_cm-1": 1168, "optical_frequencies_at_gamma_cm-1": [83, 102, 133, 133, 163, 170, 196, 208, 208, 253, 263, 274, 279, 313, 341, 377, 394, 397, 408, 427, 491, 509, 562, 564, 597, 601, 629, 636, 893, 929, 934, 940, 1003, 1012, 1097, 1098], "highest_longitudinal_frequency_at_gamma_cm-1": 1168, "frequencies_at_zone_boundary_cm-1": {"q = (1/2, 0, 1/2)": [60, 82, 114, 130, 139, 168, 175, 175, 183, 208, 213, 218, 231, 242, 277, 279, 306, 327, 350, 352, 399, 408, 434, 504, 506, 542, 562, 614, 622, 633, 646, 900, 930, 937, 965, 1010, 1039, 1120, 1121], "q = (0, 0, 1/2)": [62, 74, 78, 90, 117, 131, 138, 158, 196, 207, 235, 241, 244, 256, 259, 267, 292, 338, 375, 382, 383, 395, 439, 504, 508, 547, 556, 608, 619, 639, 647, 921, 936, 938, 982, 1001, 1012, 1102, 1112], "q = (0, 1/2, 0)": [65, 81, 87, 110, 120, 129, 150, 161, 178, 197, 211, 239, 240, 262, 275, 289, 324, 336, 370, 389, 399, 420, 423, 482, 509, 539, 573, 602, 613, 630, 649, 905, 920, 938, 944, 1003, 1026, 1087, 1163], "q = (1/2, 1/2, 0)": [72, 79, 83, 119, 130, 133, 155, 171, 189, 190, 203, 234, 236, 240, 257, 270, 316, 345, 372, 381, 389, 399, 437, 506, 508, 558, 571, 596, 619, 630, 641, 899, 918, 941, 944, 1032, 1053, 1106, 1112], "q = (1/2, 0, 0)": [74, 77, 111, 111, 130, 135, 155, 166, 173, 193, 204, 221, 241, 256, 267, 287, 330, 337, 344, 383, 406, 416, 419, 500, 512, 560, 571, 597, 615, 624, 645, 899, 922, 932, 943, 1021, 1034, 1127, 1132], "q = (1/2, 1/2, 1/2)": [75, 91, 96, 127, 144, 156, 156, 182, 193, 197, 224, 224, 238, 238, 249, 275, 313, 333, 363, 364, 378, 408, 431, 503, 506, 553, 570, 582, 629, 643, 645, 907, 928, 938, 971, 1012, 1043, 1106, 1113], "q = (0, 1/2, 1/2)": [80, 82, 95, 123, 125, 133, 177, 180, 203, 203, 218, 244, 245, 265, 274, 275, 287, 341, 364, 368, 397, 402, 417, 488, 513, 548, 555, 595, 611, 643, 660, 904, 933, 936, 959, 1009, 1018, 1114, 1119]}, "dispersion_cm-1": {"(ζ, 0, 0)": {"ζ = 0": [0, 0, 0, 83, 103, 133, 134, 166, 170, 195, 208, 209, 253, 270, 279, 280, 318, 341, 384, 394, 405, 422, 427, 491, 511, 564, 575, 598, 601, 629, 644, 897, 929, 937, 940, 1012, 1028, 1097, 1159], "ζ = 1/4*": [52, 63, 86, 114, 116, 132, 148, 155, 159, 186, 207, 230, 247, 260, 273, 280, 319, 343, 372, 394, 402, 413, 423, 488, 514, 562, 573, 596, 615, 627, 643, 898, 926, 935, 941, 1011, 1039, 1104, 1151], "ζ = 1/2": [74, 77, 111, 111, 130, 135, 155, 166, 173, 193, 204, 221, 241, 256, 267, 287, 330, 337, 344, 383, 406, 416, 419, 500, 512, 560, 571, 597, 615, 624, 645, 899, 922, 932, 943, 1021, 1034, 1127, 1132]}, "(0, ζ, 0)": {"ζ = 0": [0, 0, 0, 83, 114, 133, 134, 170, 173, 195, 208, 211, 253, 274, 277, 279, 314, 341, 384, 394, 399, 422, 427, 491, 511, 564, 565, 601, 609, 629, 649, 901, 929, 938, 940, 1006, 1012, 1097, 1155], "ζ = 1/4*": [46, 54, 76, 103, 112, 130, 149, 150, 170, 202, 205, 231, 252, 260, 278, 280, 319, 345, 377, 395, 397, 416, 427, 487, 510, 548, 571, 602, 613, 629, 650, 902, 926, 938, 941, 1003, 1021, 1091, 1159], "ζ = 1/2": [65, 81, 87, 110, 120, 129, 150, 161, 178, 197, 211, 239, 240, 262, 275, 289, 324, 336, 370, 389, 399, 420, 423, 482, 509, 539, 573, 602, 613, 630, 649, 905, 920, 938, 944, 1003, 1026, 1087, 1163]}, "(0, 0, ζ)": {"ζ = 0": [0, 0, 0, 83, 104, 133, 138, 166, 170, 195, 208, 209, 253, 263, 274, 279, 338, 341, 377, 394, 404, 408, 427, 491, 510, 563, 564, 601, 616, 629, 637, 920, 929, 940, 986, 1005, 1012, 1097, 1117], "ζ = 1/4*": [32, 51, 78, 90, 106, 129, 143, 155, 173, 207, 217, 221, 251, 259, 263, 278, 320, 343, 378, 390, 391, 395, 436, 497, 509, 552, 561, 606, 616, 635, 642, 920, 932, 939, 984, 1003, 1012, 1099, 1115], "ζ = 1/2": [62, 74, 78, 90, 117, 131, 138, 158, 196, 207, 235, 241, 244, 256, 259, 267, 292, 338, 375, 382, 383, 395, 439, 504, 508, 547, 556, 608, 619, 639, 647, 921, 936, 938, 982, 1001, 1012, 1102, 1112]}}, "density_of_states": {"bin_width_cm-1": 100, "percent_of_modes": [7, 17, 17, 12, 7, 10, 9, 0, 1, 10, 6, 4]}, "mean_frequency_cm-1": 463, "mean_frequency_by_element_cm-1": {"Cu": 196, "P": 626, "O": 522}, "debye_temperature_of_the_mean_frequency_K": 888, "widest_gap_cm-1": 226, "branch_groups": [{"branches": 23, "range_cm-1": [0, 439], "kinetic_energy_percent": {"O": 52, "Cu": 38, "P": 10}}, {"branches": 2, "range_cm-1": [480, 517], "kinetic_energy_percent": {"O": 79, "P": 17}}, {"branches": 2, "range_cm-1": [538, 576], "kinetic_energy_percent": {"O": 78, "P": 19}}, {"branches": 4, "range_cm-1": [582, 667], "kinetic_energy_percent": {"O": 81, "P": 15}}, {"branches": 6, "range_cm-1": [893, 1078], "kinetic_energy_percent": {"O": 74, "P": 26}}, {"branches": 2, "range_cm-1": [1087, 1168], "kinetic_energy_percent": {"O": 59, "P": 41}}], "zero_point_energy_meV_per_atom": 86.1, "vibrational_free_energy_meV_per_atom": {"50 K": 86, "100 K": 84, "200 K": 76, "298 K": 62, "600 K": -15, "1000 K": -169}, "vibrational_entropy_J_per_K_mol_atoms": {"50 K": 1.2, "100 K": 4.4, "200 K": 11.3, "298 K": 17.2, "600 K": 30.9, "1000 K": 42.6}, "isochoric_heat_capacity_J_per_K_mol_atoms": {"50 K": 2.6, "100 K": 6.9, "200 K": 13.1, "298 K": 16.8, "600 K": 21.9, "1000 K": 23.7}, "isochoric_specific_heat_at_298_K_J_per_g_K": 0.573, "mean_on_site_force_constant_N_per_m": {"Cu": 201, "P": 943, "O": 343}, "rms_displacement_along_one_axis_at_298_K_Å": {"Cu": 0.092, "P": 0.07, "O": 0.09}, "rms_displacement_along_one_axis_at_0_K_Å": {"Cu": 0.044, "P": 0.04, "O": 0.056}, "rms_displacement_by_axis_at_298_K_Å": {"Cu": {"a": 0.094, "b": 0.11, "c": 0.078}, "P": {"a": 0.067, "b": 0.079, "c": 0.065}, "O": {"a": 0.088, "b": 0.097, "c": 0.088}}}, "ground_state": {"method": "r²SCAN", "program": "dft", "energy_above_hull_meV_per_atom": 0, "magnetic_order": "antiferromagnetic"}, "notes_on_the_results": {"notes": ["The zone's boundary is listed only where a wave doubles the cell. The softest mode there has 83% of its kinetic energy on Cu and 13% on O. Cu moves furthest.", "The forces are those of its calculated antiferromagnetic order at 0 K.", "The remaining notes are on the crystal's structure and ground state.", "Without a U, the gap in r²SCAN of a compound with moments on an open d shell can be several times too narrow."]}, "run_times": {"this_property": ["r²SCAN single point, 190 runs (spin-polarised): from 19 s (26 atoms, 96 k-points) to 93 s (52 atoms, 48 k-points) on 16 vCPUs, summing to 2.5 h.", "PBEsol+U single point, 3 runs (26 atoms, spin-polarised): from 7 s (40 k-points) to 35 s (160 k-points) on 16 vCPUs, summing to 50 s.", "PBEsol+U search for the lowest filling of the orbitals (26 atoms, 12 k-points, spin-polarised, light settings): 26 s on 4 vCPUs (AMD EPYC).", "PBEsol+U relaxation (26 atoms, 40 k-points, spin-polarised, 8 steps): 16 s on 16 vCPUs (AMD EPYC).", "PBEsol+U single point with band energies, 3 runs (26 atoms, 160 k-points, spin-polarised): from 20 s (bands at 45 k-points) to 40 s (bands at 156 k-points) on 16 vCPUs (AMD EPYC), summing to 89 s.", "PBEsol+U DFPT permittivity and Born charges with their ground state (26 atoms, 60 k-points, 144-point k-mesh for the field's response in a reduced basis, spin-polarised): 9.2 min on 16 vCPUs (AMD EPYC).", "phonopy, phonon spectrum and thermal properties from given force constants (13 atoms): 23 s on 4 vCPUs (Intel Xeon).", "phonopy, phonon density of states from given force constants (13 atoms): 10 s on 4 vCPUs (Intel Xeon).", "phonopy, phonon dispersion from given force constants (13 atoms): 1 s on 4 vCPUs (Intel Xeon).", "Together these used 43 vCPU-hours."]}}